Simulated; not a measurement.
{"property": "core-level binding energies and their shifts (XPS)", "surface": "bare Ir(111)", "species": "NMe3 (trimethylamine), adsorbed whole. Its N is bonded to 1 Ir of the surface.", "structure_from": "r²SCAN+rVV10 in our DFT code relaxed it, after a search with a learned potential. It's the lowest structure found in which the adsorbate stays whole, and its reactions, which may lead lower, weren't searched for. In that functional it lies at -1.63 eV from the clean slab and the free adsorbate.", "series": ["Core levels after adsorption of ammonia and the methylamines on bare Ir(111), changing the number of methyl groups", "Core levels after adsorption of NMe3 on the close-packed faces of bare metals, changing the metal"], "slab": "The slab was cut from the bulk crystal, with 4 atomic layers. The lowest 2 are held at the bulk's places. Here its cell has 64 Ir, 3 C, N and 9 H in all, on 1.02 nm², which makes 0.98 of the added species per nm².", "definition": "A binding energy is the energy that takes one electron out of that atom's core shell, with the other electrons relaxed and the nuclei held, as in the main line of an X-ray photoelectron spectrum (XPS). It counts from the Fermi level. For a shift from a gas, the clean face's work function is added. A shift is this line less the other, so that a positive one is a higher binding energy. Its initial-state part is the change in the depth of the shell's Kohn–Sham level without a hole, and its final-state part is the rest, which is negative where the hole is better screened. Satellites, multiplets and vibrations are left out.", "method": "Plane-wave PAW DFT in VASP 6.6.1, in r²SCAN, RPBE and PBEsol, all on that one structure, with a cutoff of 450 eV, real-space projectors, Gaussian smearing of 0.15 eV, a shifted 3×3 mesh, and the Coulomb kernel cut off across the vacuum. The PAW files are Ir, C, N_GW and H. Each energy is the difference of two self-consistent total energies, with and without the hole (ΔSCF). The hole is spherical and has no spin, and the rest of the core is frozen. The runs have no spin. The electron goes to the Fermi level. Our own classical correction, for a charge and its mirror image with the calculated dipole, takes out the repulsion of the hole's periodic images. Charges are Bader's, from critic2, and count the hole's own. They're only a rough guide to a shift, since a hole makes its atom's basin swell, and the border between two atoms of one element moves easily. So a species' gain of Bader electrons overstates what the hole draws from the slab, most of all where its atom is bonded to the surface. A bond here is a distance within about 0.4 Å of the sum of two covalent radii.", "scale": "The calculation gives only differences, so each functional is made to match one measured line of each element, which no shift depends on: N 1s at 405.52 eV in NH3 gas (as given by Jana and Herbert, 2023); C 1s at 290.84 eV in CH4 gas (as given by Wang and Chong, 2025); Ir 4f7/2 at 60.8 eV from the Fermi level in iridium (as given by the X-Ray Data Booklet).", "known_errors": "Our lab check was on faces of metals, clean and with atoms or small molecules. r²SCAN missed 19 measured shifts of the substrate's own top atoms by 0.07 eV on average, or 20% of their mean size (RPBE by 0.06 eV and PBEsol by 0.06 eV), and by 0.1 at most, and had the right sign in 15 of the 15 of 0.2 eV or more. It missed 34 binding energies by 0.20 eV on average, or 0.05% (RPBE by 0.26 eV and PBEsol by 0.27 eV), and by 0.7 at most. In a change of those from one species or surface to another it missed by 0.29 eV, or 23% of the changes' mean size. That met our own marks. It had no case like this one, with such a species on this sort of substrate, so these values' errors may be larger. On the molecules by which we chose the PAW files, r²SCAN's shifts differed on average from those of all-electron PySCF, whose whole core relaxes, by 0.04 eV for N (1%; 8 molecules; 0.02 eV in the final-state part alone) and 0.05 eV for C (1%; 10 molecules; 0.03 eV in the final-state part alone). No all-electron calculation has tested the frozen core of Ir. In tests on Al, Cu or Ru, a line moved by 0.02 eV on average and 0.07 at most with the holes twice as far apart, at the same coverage (6 holes, in PBEsol); by 0.01 eV on average and 0.02 at most with a finer k-mesh (6 holes, in PBEsol); by 0.04 eV on average and 0.14 at most with a cutoff of 600 eV and exact projectors (6 holes, in r²SCAN). At the top of a tall species the holes' distance moved one by 0.11 eV. No thicker slab of a metal was tested. No shift of a surface species from a free molecule was checked against measurements, and such a one also has the error of the face's vacuum level. The lines are for this coverage, and include the field of the species in the other cells. In three PBEsol tests outside metals, a quarter of the coverage moved a line by 0.14 to 0.37 eV, or 14 to 27% of the species' change to the vacuum level. A line also depends on its structure: bonds 0.02 Å shorter moved one molecule's Hf 4f by 0.22 eV.", "substrate": {"about": "Its own lines are of a hole in a supercell of 64 atoms of the bulk crystal, at the slab's calculated lattice. The scales' crystals have lattices of their own, so even a pure metal's line can differ a little from the one that sets its scale.", "binding_energy_eV": {"Ir 4f7/2": {"r²SCAN": 60.81, "RPBE": 60.81, "PBEsol": 60.81}}, "clean_face's_work_function_eV": {"r²SCAN": 5.56, "RPBE": 5.35, "PBEsol": 5.64}, "work_function_with_the_species_in_r²SCAN_eV": 4.22}, "lines": [{"line": "N 1s", "atom": "N1", "which_is": "N in NMe3, bonded to 3 C, and to Ir of the surface", "atoms_like_it_with_itself": 1, "bond_lengths_ang": {"C": [1.48, 1.48, 1.48], "surface Ir": [2.25]}, "height_over_the_clean_face's_outermost_heavy_atom_ang": 2.4, "binding_energy_eV": {"r²SCAN": 400.01, "RPBE": 400.07, "PBEsol": 400.14}, "shifts": [{"from": "free NMe3's N bonded to 3 C", "eV": {"r²SCAN": 0.82, "RPBE": 0.68, "PBEsol": 0.86}, "initial-state_part_in_r²SCAN_eV": 3.77, "final-state_part_in_r²SCAN_eV": -2.95}], "in_r²SCAN": {"bader_charge_without_and_with_the_hole_e": [-1.05, -1.1], "species'_gain_of_bader_electrons_with_the_hole": 0.44, "correction_for_the_hole's_images_already_included_eV": -0.06}}, {"line": "C 1s", "atom": "C2", "which_is": "C in NMe3, bonded to 3 H and N", "atoms_like_it_with_itself": 3, "bond_lengths_ang": {"H": [1.09, 1.09, 1.1], "N": [1.48]}, "height_over_the_clean_face's_outermost_heavy_atom_ang": 2.9, "binding_energy_eV": {"r²SCAN": 285.26, "RPBE": 285.27, "PBEsol": 285.17}, "shifts": [{"from": "free NMe3's C bonded to 3 H and N", "eV": {"r²SCAN": -0.45, "RPBE": -0.6, "PBEsol": -0.46}, "initial-state_part_in_r²SCAN_eV": 1.99, "final-state_part_in_r²SCAN_eV": -2.44}], "in_r²SCAN": {"bader_charge_without_and_with_the_hole_e": [0.28, -0.81], "species'_gain_of_bader_electrons_with_the_hole": 0.39, "correction_for_the_hole's_images_already_included_eV": -0.07}}, {"line": "Ir 4f7/2", "atom": "Ir3", "which_is": "surface Ir bonded to 9 Ir, and to N of the species", "atoms_like_it_with_itself": 1, "bond_lengths_ang": {"Ir": "2.73 to 2.77", "species N": [2.25]}, "height_over_the_clean_face's_outermost_heavy_atom_ang": 0.1, "binding_energy_eV": {"r²SCAN": 60.63, "RPBE": 60.61, "PBEsol": 60.63}, "shifts": [{"from": "the substrate's own line", "eV": {"r²SCAN": -0.18, "RPBE": -0.19, "PBEsol": -0.18}, "initial-state_part_in_r²SCAN_eV": -0.26, "final-state_part_in_r²SCAN_eV": 0.08}], "in_r²SCAN": {"bader_charge_without_and_with_the_hole_e": [0.1, -0.06], "correction_for_the_hole's_images_already_included_eV": 0.0}}], "agreement_of_the_functionals": {"shifts_whose_sign_they_agree_on": 3, "shifts_whose_sign_they_disagree_on": 0, "their_mean_span": "0.12 eV, or 24% of the shifts' mean size"}, "clean_face's_top_atoms'_binding_energies_in_r²SCAN_eV": ["Ir bonded to 9 Ir, 0.0 Å deep: 60.34", "Ir bonded to 12 Ir, 2.2 Å deep: 60.96"], "structure": {"about": "In Å, with z along the outward normal. The atoms with lines are numbered, and the rest of the species and the slab's nearest atoms follow.", "cell_ang": [[10.844, 0.0, 0.0], [-5.422, 9.391, 0.0], [0.0, 0.0, 21.0]], "atoms": ["N1 0.00 0.00 0.00", "C2 -1.17 0.73 0.54", "Ir3 0.00 0.00 -2.25", "C -0.04 -1.38 0.54", "C 1.21 0.65 0.54", "H -0.94 -1.88 0.19", "H 0.83 -1.93 0.20", "H -0.05 -1.33 1.64", "H -1.16 1.76 0.19", "H -1.13 0.71 1.64", "H -2.09 0.25 0.20", "H 2.10 0.12 0.20", "H 1.17 0.63 1.64", "H 1.26 1.69 0.20", "Ir -1.36 2.37 -2.40", "Ir -1.37 -2.36 -2.40", "Ir 2.73 -0.01 -2.40", "Ir 1.37 -2.37 -2.40", "Ir 1.36 2.37 -2.40", "Ir -2.73 -0.01 -2.40", "Ir 0.00 -1.55 -4.54", "Ir 1.35 0.77 -4.54", "Ir -1.34 0.77 -4.54"]}, "run_times": ["the ground state of a slab in VASP, in PBEsol and then RPBE and then r²SCAN (77 atoms): 1,690 s on 16 vCPUs (Intel Xeon).", "a core hole of a slab in VASP, in PBEsol and then RPBE and then r²SCAN, 3 runs (77 atoms): 2,094 to 3,888 s each on 16 vCPUs (AMD EPYC)."]}